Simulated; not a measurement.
{"formula": "La2Ni2Ga3", "space_group": "C2/m", "property": "Bader charges", "method": {"name": "r²SCAN, with Bader's analysis of the density", "program": "our DFT code", "known_error": "In our tests on over 100 crystals, our DFT code's and VASP's mean charges of an element differed by 0.01 e in the median, and by about 0.3 e at most, in perchlorates, where our DFT code's match a calculation with all the electrons."}, "notes": ["A Bader charge is not an oxidation state: in a salt it's usually smaller, and in an alloy it also counts how the atoms share the space.", "Our own script averages the atoms' charges, and gives any maximum of the density on a bond between two like atoms of a non-metal or metalloid to those atoms.", "Electrons between the atoms, as in an electride, count as an atom's unless the density has a maximum there."], "structure": {"cell": {"a": 10.868, "b": 4.066, "c": 7.102, "beta": 120.6}, "sites": [["La", "4i", 0.365, 0, 0.2289], ["Ni", "4i", 0.3685, 0, 0.797], ["Ga", "2a", 0, 0, 0], ["Ga", "4i", 0.1517, 0, 0.4366]], "relaxed_in": "r²SCAN", "starting_structure": "a calculated one from the Alexandria database"}, "values": {"mean_charges_e": {"La": 1.22, "Ni": -0.73, "Ga": -0.33}, "mean_basin_volumes_Å3": {"La": 23.2, "Ni": 16.4, "Ga": 18.6}}, "ground_state": {"method": "r²SCAN", "program": "our DFT code", "energy_above_hull_meV_per_atom": 78, "magnetic_order": "none"}, "run_times": {"this_property": ["Our DFT code, r²SCAN single point with Bader charges (7 atoms, 672 k-points): 18 s on 16 vCPUs (AMD EPYC)."]}}